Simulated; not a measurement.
{"formula": "Gd3YV4O16", "space_group": "C222", "property": "relaxed structure and formation energy", "method": {"name": "r²SCAN", "program": "dft", "known_error": "On oxides and halides in our tests, it missed measured formation enthalpies by 0.07 eV per atom and volumes by 1% on average. Its competing phases and elements may have used any of our builds. Put on one zero, their energies agreed within 0.13 meV per atom in nine of ten, but about one magnetic run in fifty ended in another state."}, "notes": ["A learned potential took the relaxation's first steps, and DFT finished it. No distortion of lower symmetry was looked for, except any that an order of spins or orbitals brings, so the crystal may be unstable against one.", "The hull is built from a list of measured and predicted phases of these elements, in the same method. Most of those were relaxed by a learned potential and then loosely by DFT, which in a few left the potential's cell as it was.", "In our tests the cohesive energies of 22 transition metals missed by 0.4 eV per atom on average, and a compound carries its elements' errors in proportion.", "A label such as Gd1 counts that element's sites, in the structure's order.", "The formation energy is relative to ferromagnetic hcp Gd, hcp Y (ferromagnetic in r²SCAN, unlike the real metal; the moments lower that metal by about 40 meV per Y atom), bcc V and O₂ molecules.", "Our list of phases has no other structure of this formula, so none was compared.", "The relaxed crystal is itself among the listed phases, one from the Materials Project.", "In a wide-gap oxide of Ti, V, Nb, Ta, Mo or W, the gap in r²SCAN is typically 0 to 15% below the measured edge of absorption, by our tests.", "r²SCAN can choose the wrong magnetic order, or give one to a crystal that really has none."], "caution": "Some of these results are doubtful; see the notes after them.", "values": {"formation_energy_eV_per_atom": -3.261, "energy_above_hull_meV_per_atom": 1, "cohesive_energy_eV_per_atom": 6.61, "band_gap_eV": 3.35, "density_g_per_cm3": 5.18, "volume_Å3_per_atom": 13.64, "magnetic_order": "ferrimagnetic", "kind_of_order_is_decided_in_this_method": false, "net_moment_μB_per_formula_unit": 7.0, "dimensions_of_bonding": 3, "is_polar": false, "nearest_neighbours_Å": {"V–O": 1.71, "Y–O": 2.31, "Gd–O": 2.33}, "neighbours": {"Gd1 and Gd2": "8 O at 2.33 to 2.47 Å", "Y": "8 O (4 at 2.31 and 4 at 2.44 Å) [distorted YO₈ triangular dodecahedron]", "V1, V2 and V3": "4 O at 1.71 Å [VO₄ tetrahedron, angles 100 to 115°]", "O1 and O3": "1 V at 1.71 Å and 2 Gd at 2.34 to 2.46 Å", "O2 and O4": "1 V at 1.71 Å, 1 Y at 2.31 to 2.44 Å and 1 Gd at 2.33 to 2.47 Å"}, "shortest_distances_of_other_pairs_Å": {"Gd–V": 3.16, "Y–V": 3.16, "V–V": 3.91, "Gd–Y": 3.92, "Gd–Gd": 3.94}, "lowest_mixture_of_other_formulas": [{"formula": "GdVO4", "space_group": "I4_1/amd", "share_of_atoms": 0.75, "formation_energy_eV_per_atom": -3.251, "structure_is_from": "the Materials Project"}, {"formula": "YVO4", "space_group": "I4_1/amd", "share_of_atoms": 0.25, "formation_energy_eV_per_atom": -3.294, "structure_is_from": "the Materials Project"}], "energy_above_that_mixture_meV_per_atom": 1}, "structure": {"cell": {"a": 6.326, "b": 10.171, "c": 10.174}, "sites": [["Gd", "2a", 0, 0, 0], ["Gd", "4k", 0.25, 0.25, 0.2512], ["Y", "2c", 0.5, 0, 0.5], ["V", "2b", 0, 0.5, 0], ["V", "2d", 0, 0, 0.5], ["V", "4k", 0.25, 0.25, 0.7475], ["O", "8l", 0.0784, 0.1589, 0.8395], ["O", "8l", 0.0785, 0.3423, 0.6562], ["O", "8l", 0.1722, 0.4086, 0.0913], ["O", "8l", 0.1737, 0.0908, 0.4091]], "relaxed_in": "r²SCAN", "before_relaxation": {"source": "a calculated one from the Materials Project", "space_group": "C222", "cell": {"a": 6.417, "b": 10.282, "c": 10.281}, "sites": [["Gd", "2a", 0, 0, 0], ["Gd", "4k", 0.25, 0.25, 0.2506], ["Y", "2c", 0.5, 0, 0.5], ["V", "2b", 0, 0.5, 0], ["V", "2d", 0, 0, 0.5], ["V", "4k", 0.25, 0.25, 0.7484], ["O", "8l", 0.0766, 0.1588, 0.8409], ["O", "8l", 0.0768, 0.3429, 0.6568], ["O", "8l", 0.1739, 0.4083, 0.0917], ["O", "8l", 0.1754, 0.0913, 0.4087]]}}, "notes_on_the_results": {"notes": ["The lowest orders that were compared lie within 1 meV per magnetic atom of each other, so in this method the crystal would order only below about 10 K, if at all, unless other pairs of spins couple more strongly.", "Through its 8 O, Gd1 shares edges with 4 Gd and 2 V, and corners with 4 V. Through its 8 O, Gd2 shares edges with 2 Gd, 2 Y and 2 V, and corners with 4 V. Through its 8 O, Y shares edges with 4 Gd and 2 V, and corners with 4 V. Through its 4 O, V1 shares edges with 2 Gd, and corners with 4 Gd. Through its 4 O, V2 shares edges with 2 Y, and corners with 4 Gd. Through its 4 O, V3 shares edges with 2 Gd, and corners with 2 Gd and 2 Y.", "The magnetic order is undecided, since the lowest states are too close to rank with confidence.", "Whether the band gap is direct is left open, since the calculated cell is nearly 2 copies of a smaller one, whose bands it folds together."]}, "run_times": {"relaxation_and_ground_state": ["The learned potential PET-OMat, first guess at the structure, which DFT may not use (24 atoms): 8 s on 4 vCPUs (AMD EPYC).", "r²SCAN single point, 9 runs (spin-polarised): from 18 s (24 atoms, 24 k-points, light settings) to 84 s (24 atoms, 120 k-points) on 4 vCPUs, summing to 5.7 min.", "r²SCAN single point, 6 runs (spin-polarised): from 12 s (48 atoms, 12 k-points, light settings) to 21 s (24 atoms, 120 k-points) on 16 vCPUs, summing to 1.8 min.", "r²SCAN single point (48 atoms, 60 k-points, spin-polarised): 5 s on one H100 GPU.", "r²SCAN relaxation (24 atoms, 32 k-points, spin-polarised, 6 steps): 1.7 min on 4 vCPUs (Intel Xeon).", "r²SCAN single point with band energies (24 atoms, 120 k-points, bands at 56 k-points, spin-polarised): 52 s on 16 vCPUs (Intel Xeon).", "r²SCAN single point with band energies (24 atoms, 120 k-points, bands at 4 k-points, spin-polarised): 3.0 min on 4 vCPUs (Intel Xeon Platinum 8259CL).", "Together these used 84 vCPU-minutes and 5 s of an H100."]}}